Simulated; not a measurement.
{"formula": "MnIrO6", "space_group": "C2", "property": "refractive index and optical absorption", "method": {"name": "r²SCAN+rVV10 by independent particles, moved to HSE06's gap, without excitons, local fields, phonons or spin–orbit coupling", "program": "dft", "known_error": "In our test on PbTe, whose gap spin–orbit coupling nearly closes, this method falsely made it a solar cell of 28% efficiency."}, "notes": ["Spin–orbit coupling, which is left out, may change the gap and this spectrum.", "The onsets share the error of HSE06's gap. In our tests on 44 magnetic insulators of 3d metals, HSE06 missed the measured gap, mostly an edge of absorption, by 0.7 eV on average, and was usually too wide.", "The remaining notes are on the crystal's structure and ground state.", "The ground state's band edges weren't searched for again with spin–orbit coupling, so its gap with that may be too wide. The ground state's two gaps alone don't show whether spin–orbit coupling has inverted the bands.", "Without a U, the gap in r²SCAN+rVV10 of a compound with moments on an open d shell can be several times too narrow.", "With spin–orbit coupling a gap in r²SCAN+rVV10 is usually too narrow, unless the bands are inverted, so it needn't be nearer the real one than the gap without.", "r²SCAN+rVV10 can choose the wrong magnetic order, or give one to a crystal that really has none."], "caution": "Some of these results are doubtful; see the notes after them.", "structure": {"cell": {"a": 5.038, "b": 8.64, "c": 4.813, "beta": 111.25}, "sites": [["Mn", "2a", 0, 0, 0], ["Ir", "2a", 0, 0.6665, 0], ["O", "4c", 0.1816, 0.835, 0.2403], ["O", "4c", 0.233, 0.6425, 0.774], ["O", "4c", 0.2281, 0.0243, 0.7741]], "relaxed_in": "r²SCAN+rVV10", "starting_structure": "a calculated one from the Open Quantum Materials Database"}, "values": {"refractive_index_at_long_wavelengths": 3.23, "electronic_permittivity": 10.5, "refractive_index_at_589_nm": 3.98, "refractive_index_at_589_nm_by_polarisation": {"nearly perpendicular to the ab plane": 3.37, "at 10° from a": 4.24, "along b": 4.27}, "birefringence_at_long_wavelengths": 0.765, "birefringence_at_589_nm": 0.903, "abbe_number": null, "onset_of_direct_absorption_at_1_per_μm_eV": 1.61, "onset_above_band_gap_eV": 0.1, "onset_of_direct_absorption_at_10_per_μm_eV": 1.66, "direct_absorption_at_589_nm_per_μm": 24, "efficiency_of_an_ideal_solar_cell_0.5_μm_thick_by_direct_absorption_percent": 27.9}, "ground_state": {"method": "r²SCAN+rVV10", "program": "dft", "energy_above_hull_meV_per_atom": 345, "magnetic_order": "antiferromagnetic"}, "notes_on_the_results": {"notes": ["Spin–orbit coupling takes much of r²SCAN+rVV10's gap, so this spectrum, which lacks it, may be far from the real one.", "Every transition is moved up by 1.29 eV, which makes the least direct gap 1.61 eV, as in HSE06. The band gap in HSE06 is 1.52 eV, and without phonons nothing is absorbed between the two.", "The transition across r²SCAN+rVV10's least direct gap is forbidden or nearly so: its Kane energy 2|p|²/m is under 0.01 eV. No transition at that point up to 3.0 eV higher has a mean Kane energy of 1 eV. But absorption is strong just above that gap, so the transition across the least direct gap doesn't describe the edge.", "The polarisations' onsets lie close together: their spread, from where one reaches 1 per μm to where all do, is 0.01 eV.", "Up to 9 eV, the mean ε₂, smoothed by 0.1 eV, has peaks of 18 at 2.6 eV and 7.5 at 8.5 eV.", "Light of 589 nm lies above the direct gap, so the index there is the real part of a complex one, which we haven't tested and which can change fast with the wavelength. The mean index rises by 0.4788 from 656 to 486 nm, for an Abbe number of 6.2, which doesn't count, since the crystal absorbs at or near those wavelengths.", "Sunlight (AM1.5G) offers 28.4 mA/cm² above the band gap of 1.52 eV, of which a film 500 nm thick on a mirror, with no reflection at its front, absorbs 24.9 by direct transitions. With only the radiative loss of a perfect absorber with that gap, a film's efficiency would be 27.9%. That is as uncertain as the absorption near the edge.", "The shift exceeds the gap that it corrects, so the strength of the absorption near the edge is uncertain. Where that absorption is strong, the index is uncertain too, even at long wavelengths. In a magnet one shift for all transitions is crude, and those within an ion's own shell, which colour many such crystals, are missing. Its magnetic order, with its orbitals, has less symmetry than the given structure, and so adds to any difference between polarisations. Domains, or warmth, would average that part out. Local fields would lower the index and the absorption most for light polarised perpendicular to its layers. In our tests on four layered semiconductors, that index less the one within the layers was 0.2 to 0.6 too high, so a large birefringence may be half the real one, and a small one many times too small or of the wrong sign. If p, d or f levels of Ir form a band edge, spin–orbit coupling mixes them, which can brighten a weak or forbidden transition, though not one that parity forbids.", "HSE06 can hold up moments and open a false gap in a compound of a 4d or 5d metal that is really a metal, as many ruthenates and molybdates are.", "The remaining notes are on the crystal's structure and ground state.", "Against the structure on which the magnetic orders were first compared, the lowest one's relaxation strains the crystal by up to 1.1% and shifts atoms by up to 0.09 Å."]}, "run_times": {"this_property": ["HSE06 single point with band energies (32 atoms, 30 k-points, bands at 7 k-points, spin-polarised): 2.5 min on 16 vCPUs (AMD EPYC).", "r²SCAN+rVV10 single point with independent-particle optics (32 atoms, 300 k-points, 264 bands, k·p interpolation between the k-points, spin-polarised): 7.3 min on 16 vCPUs (AMD EPYC).", "r²SCAN+rVV10 single point with independent-particle optics (32 atoms, 300 k-points, 1 k-point for the optics, 77 empty bands, spin-polarised): 7.5 min on 16 vCPUs (AMD EPYC).", "Together these used 4.6 vCPU-hours."]}}